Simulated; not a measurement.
{"formula": "Cr2GeC", "space_group": "P6_3/mmc", "property": "the elastic constants, and the bulk, shear and Young's moduli, in a hybrid", "method": {"name": "small strains in a hybrid, starting from the crystal as relaxed in B3LYP", "program": "dft", "run_in": "B3LYP", "in_general": "The crystal is strained slightly along each independent direction, in the hybrid that relaxed it and its own magnetic order. Each cell's atoms are relaxed on a coarse k-mesh, and r²SCAN's change of stress on a fine one corrects for that, except in a magnetic or correlated insulator, or where a strain nearly closes r²SCAN's gap. The moduli are Hill's means at 0 K. The DFT code relaxes the crystal and each strained cell's atoms, and gives the stresses. Our own scripts combine them and fit the constants.", "caveats": ["Those differ slightly, which adds to the error of any difference between the runs, and can by itself fail a check."]}, "caution": "Some of these results are doubtful; see the notes after them.", "values": {"bulk_modulus_in_GPa": 134, "shear_modulus_in_GPa": 84, "Young's_modulus_in_GPa": 209}, "structure": {"cell": {"a": 3.07, "c": 12.495}, "sites": [["Cr", "4f", "1/3", "2/3", 0.5837], ["Ge", "2c", "1/3", "2/3", 0.25], ["C", "2a", 0, 0, 0]], "relaxed_in": "B3LYP", "starting_structure": "a calculated one from the Materials Project"}, "notes_on_the_results": {"notes": ["The DFT code strained the relaxed crystal in B3LYP. Its largest moment is 2.34 μB. Its stresses are corrected for a coarse k-mesh by runs of r²SCAN. r²SCAN has next to no gap there, so that correction is rough. With unscreened exchange a metal's shear constants may be further off. HSE06 is poor for d metals. In a magnetic alloy or element, B3LYP has several states of the d orbitals, and one of lower symmetry may lie below this one. In our tests in HSE06 one did in four of eight such metals, by 0.04 to 0.21 eV per atom.", "Elastic constants in GPa (atoms relaxed under strains of about 2%, x along a and y in the plane of a and b): C₁₁ = 262, C₁₂ = 106, C₁₃ = 61.5, C₃₃ = 232, C₄₄ = 84.0.", "A polycrystal, by Hill's mean: bulk modulus 134 GPa, shear modulus 84.1 GPa, Young's modulus 209 GPa, Poisson's ratio 0.24.", "With 243 k-points on the coarse mesh in place of 128, the bulk and shear moduli are 141 and 86.1 GPa, and single strains' stiffnesses move by up to 8%.", "Held at the hybrid's lattice and not its own, and with its atoms relaxed, r²SCAN gives a bulk modulus of 109 GPa and a shear modulus of 75.9 GPa."], "on_the_method": {"caveats": ["The DFT code strained the relaxed crystal in B3LYP. Its largest moment is 2.34 μB. Its stresses are corrected for a coarse k-mesh by runs of r²SCAN.", "With 243 k-points on the coarse mesh in place of 128, the bulk and shear moduli are 141 and 86.1 GPa, and single strains' stiffnesses move by up to 8%.", "r²SCAN has next to no gap there, so that correction is rough. With unscreened exchange a metal's shear constants may be further off. HSE06 is poor for d metals. In a magnetic alloy or element, B3LYP has several states of the d orbitals, and one of lower symmetry may lie below this one. In our tests in HSE06 one did in four of eight such metals, by 0.04 to 0.21 eV per atom."]}}, "run_times": {"this_calculation": ["r²SCAN relaxation in a fixed cell for the elastic constants, 5 runs (8 atoms, 2,904 k-points, spin-polarised): from 77 s (3 steps) to 6.7 min (5 steps) on 16 vCPUs, summing to 18 min.", "B3LYP relaxation in a fixed cell for the elastic constants, 5 runs (8 atoms, 128 k-points, spin-polarised): from 2.9 min (4 steps) to 6.6 min (3 steps) on 16 vCPUs, summing to 23 min.", "r²SCAN single point for the elastic constants, 9 runs (8 atoms, spin-polarised): from 10 s (128 k-points) to 25 s (243 k-points) on 4 vCPUs (Intel Xeon), summing to 2.3 min.", "r²SCAN single point for the elastic constants, 5 runs (8 atoms, 2,904 k-points, spin-polarised): 22 s to 4.1 min each on 16 vCPUs, summing to 7.7 min.", "B3LYP single point for the elastic constants, 4 runs (8 atoms, 243 k-points, spin-polarised): 81 s to 4.8 min each on 16 vCPUs, summing to 13 min.", "Together these used 17 vCPU-hours."]}}